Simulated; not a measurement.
{"formula": "IrBi4", "space_group": "R-3m", "property": "Bader charges", "method": {"name": "r²SCAN+rVV10, with Bader's analysis of the density", "program": "our DFT code", "known_error": "In our tests on over 100 crystals, our DFT code's and VASP's mean charges of an element differed by 0.01 e in the median, and by about 0.3 e at most, in perchlorates, where our DFT code's match a calculation with all the electrons."}, "notes": ["A Bader charge is not an oxidation state: in a salt it's usually smaller, and in an alloy it also counts how the atoms share the space.", "Our own script averages the atoms' charges, and gives any maximum of the density on a bond between two like atoms of a non-metal or metalloid to those atoms.", "Electrons between the atoms, as in an electride, count as an atom's unless the density has a maximum there.", "The values leave out spin–orbit coupling."], "values": {"mean_charges_e": {"Ir": -0.99, "Bi": 0.25}, "mean_basin_volumes_Å3": {"Ir": 22.2, "Bi": 34.0}}, "structure": {"cell": {"a": 26.141, "c": 7.252}, "sites": [["Ir", "9d", 0.5, 0, 0.5], ["Ir", "18f", 0.1686, 0, 0], ["Bi", "18h", 0.0556, 0.9444, 0.8311], ["Bi", "18h", 0.0885, 0.9115, 0.2478], ["Bi", "36i", 0.0469, 0.4594, 0.7785], ["Bi", "36i", 0.0594, 0.2355, 0.6879]], "relaxed_in": "r²SCAN+rVV10", "starting_structure": "a measured one from the Crystallography Open Database"}, "ground_state": {"method": "r²SCAN+rVV10", "program": "our DFT code", "energy_above_hull_meV_per_atom": 66, "magnetic_order": "none"}, "run_times": {"this_property": ["Our DFT code, r²SCAN+rVV10 single point with Bader charges (45 atoms, 64 k-points): 92 s on 16 vCPUs (AMD EPYC)."]}}